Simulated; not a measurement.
{"formula": "CsLiMnCl4", "space_group": "P2_1/m", "property": "altermagnetism and spin splitting", "method": {"name": "r²SCAN+U+rVV10 (U = 1.7 eV on Mn)", "program": "dft", "known_error": "Its classing of a given order agreed with a second analysis for all 137 antiferromagnets in our tests, so it is as sure as the calculated order and structure."}, "notes": ["The remaining notes are on the crystal's structure and ground state.", "In our tests on five chlorides and bromides, the gap in r²SCAN with a U was up to 1.5 eV too narrow.", "r²SCAN+U+rVV10 can choose the wrong magnetic order, or give one to a crystal that really has none."], "values": {"is_altermagnet": false, "largest_spin_moment_within_a_sphere_μB": 4.32}, "structure": {"cell": {"a": 6.149, "b": 7.149, "c": 9.023, "beta": 105.26}, "sites": [["Cs", "2e", 0.242, 0.25, 0.4156], ["Li", "2e", 0.1682, 0.25, 0.8282], ["Mn", "2e", 0.6709, 0.25, 0.8545], ["Cl", "2e", 0.8269, 0.25, 0.629], ["Cl", "2e", 1.0194, 0.25, 0.038], ["Cl", "4f", 0.402, 0.0038, 0.7868]], "relaxed_in": "r²SCAN+U+rVV10 (U = 1.7 eV on Mn)", "starting_structure": "a calculated one from the Alexandria database"}, "ground_state": {"method": "r²SCAN+U+rVV10", "program": "dft", "energy_above_hull_meV_per_atom": 94, "magnetic_order": "antiferromagnetic"}, "notes_on_the_results": {"notes": ["In the calculated order, spins are opposed in all of the Mn–Mn pairs at 5.20 Å and in all at 5.52 Å. The real crystal's pattern can be another.", "It isn't an altermagnet, since an inversion takes one spin's atoms to the other's, which makes the two spins' bands the same at every k-point. None of the orders that were searched is one."]}}